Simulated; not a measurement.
{"formula": "Na2Nb2(P2O7)3", "space_group": "P6_3/m", "property": "refractive index and optical absorption", "method": {"name": "r²SCAN by independent particles, moved to HSE06's gap, without excitons, local fields, phonons or spin–orbit coupling", "program": "dft", "known_error": "In our tests on 54 crystals with direct gaps over 1.2 eV, it missed the refractive index measured below the gap by 3% on average, while Abbe numbers were about a quarter too high, and absorption near the edge was often only half the measured."}, "notes": ["The onsets share the error of HSE06's gap. In our tests on 35 oxides of early transition metals to which it gave over 4 eV, HSE06's gap was always wider than the measured one, mostly an edge of absorption, by 1.0 eV on average.", "The remaining notes are on the crystal's structure and ground state.", "In a wide-gap oxide of Ti, V, Nb, Ta, Mo or W, the gap in r²SCAN is typically 0 to 15% below the measured edge of absorption, by our tests."], "structure": {"cell": {"a": 9.098, "c": 12.652}, "sites": [["Na", "2a", 0, 0, 0.25], ["Na", "2b", 0, 0, 0], ["Nb", "4f", "1/3", "2/3", 0.0264], ["P", "12i", 0.0223, 0.36, 0.6346], ["O", "6h", 0.4432, 0.3786, 0.25], ["O", "12i", 0.0419, 0.2096, 0.6265], ["O", "12i", 0.1433, 0.5104, 0.5647], ["O", "12i", 0.1612, 0.6771, 0.1134]], "relaxed_in": "r²SCAN", "starting_structure": "a calculated one from the Materials Project"}, "values": {"refractive_index_at_long_wavelengths": 1.68, "electronic_permittivity": 2.83, "refractive_index_at_589_nm": 1.72, "refractive_index_at_589_nm_by_polarisation": {"across c": 1.74, "along c": 1.67}, "birefringence_at_long_wavelengths": 0.058, "birefringence_at_589_nm": 0.068, "abbe_number": 25, "onset_of_direct_absorption_at_1_per_μm_eV": 4.63, "onset_above_band_gap_eV": 0.29, "onset_of_direct_absorption_at_10_per_μm_eV": 4.75, "direct_absorption_at_589_nm_per_μm": 0, "efficiency_of_an_ideal_solar_cell_0.5_μm_thick_by_direct_absorption_percent": 0.0}, "ground_state": {"method": "r²SCAN", "program": "dft", "energy_above_hull_meV_per_atom": 0, "magnetic_order": "none"}, "notes_on_the_results": {"notes": ["Every transition is moved up by 1.07 eV, which makes the least direct gap 4.34 eV, as in HSE06. That is also its band gap.", "The transition across r²SCAN's least direct gap, at Γ, is forbidden or nearly so: its Kane energy 2|p|²/m is under 0.01 eV. The first transition at that point whose mean Kane energy is 1 eV or more lies 0.54 eV higher.", "Some polarisation reaches 1 per μm at 4.60 eV, and at 4.68 eV all of them do, a spread of 0.08 eV. By axis, it is first reached at 4.60 eV across c and 4.68 eV along c.", "Up to 11 eV, the mean ε₂, smoothed by 0.1 eV, has peaks of 3.7 at 5.2 eV, 2.2 at 6.1 eV, 2.3 at 6.8 eV and 1.8 at 10.6 eV."]}, "run_times": {"this_property": ["HSE06 single point with band energies (62 atoms, 2×2×2 k-mesh, bands at 2 k-points): 34 s on 32 vCPUs (AMD EPYC).", "r²SCAN single point with independent-particle optics (62 atoms, 3×3×3 k-mesh, 410 bands, k·p interpolation between the k-points): 53 s on 16 vCPUs (AMD EPYC).", "r²SCAN single point with independent-particle optics (62 atoms, 3×3×3 k-mesh, 1 k-point for the optics, 118 empty bands): 34 s on 16 vCPUs (AMD EPYC).", "Together these used 41 vCPU-minutes."]}}